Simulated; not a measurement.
{"kind": "a ferroelectric domain wall in a random alloy", "material": "PbTi₀.₅₀₀Zr₀.₅₀₀O₃", "phase": "the tetragonal perovskite (P4mm), whose non-polar parent is cubic", "condition": "on its own relaxed lattice", "wall": "180° wall on (100), as it was built. ", "method": "Plane-wave PAW DFT at 0 K, with no applied field and no zero-point energy, in the DFT code, whose builds are named with the runs below. The main method is r²SCAN+rVV10, on whose forces the structures were relaxed. The periodic cell has 180 sites and two walls, and is 36 Å long. It holds one random arrangement (number 1), with the guests spread evenly over the planes, and its lattice is the single domain's, relaxed in the host's shape. The wall's energy is the mean of four walls, from two cells in which the domains have changed places, so that the alloy's local preference for either domain cancels. One wall was then put at four places, 4.0 Å apart, which climbing elastic bands join, with the wall held flat, so that all the rows of atoms in one plane reverse together. A wall that moves row by row meets lower barriers. The learned potential PET-MAD proposed starts and steps. It relaxed 6 shaken copies of each single domain, 11 of each place of the wall and several starting paths for each band, and DFT tried the lowest. A copy of a single domain in which a row had reversed wasn't counted, though in a rich alloy one can be lower. The values in r²SCAN, PBEsol, LDA and HSE06 are single points on the main method's structures, which tend to agree better than separate relaxations would. In one test such points' barriers in the LDA and HSE06 changed by 15 mJ/m² with the cell's length, or about a fifth of a typical 180° wall's. The DFT code's energies are on a shifted 3×3×1 k-mesh, where the relaxations and the images of the bands had 2×2×1, at a cutoff of 540 eV (510 in HSE06). Its search for lower electronic states was on for each of those points, which were closed shells, without spin.", "numerical_checks": "One arrangement in a small cell is only a sample. Along one series of AlScN the wall's energy strayed from a smooth trend by up to about 20%. Barriers hold only for the cell that is named, since in AlN eight lone defects' effects on one changed by 100% of their mean size, on average, in a cell of twice the area.", "series": ["The 180° wall on (100), in PbTiO₃ alloyed with Zr, in arrangement 1, changing the share of its Ti that is replaced", "The 180° wall on (100), in PbTiO₃ with about 50% of its Ti replaced, in arrangement 1, changing the guests"], "lab_check": "No measured barrier or binding energy was found, nor any directly measured wall energy, so those are unchecked. The check on walls' widths was missed. In the main method PbTiO₃'s 90° wall has a width 2ξ of 3.5 Å, against 10 to 15 Å imaged at room temperature (65 to 77% less), and its energy of 70 mJ/m² is 40% above an estimate from those images (both as quoted in arXiv:cond-mat/0109257). Its 180° wall on SrTiO₃'s lattice goes from −90% to +90% in 1.4 cells, against 2 to 3 (arXiv:2209.01912). BaTiO₃'s 90° wall couldn't be compared, since its unstrained tetragonal phase is unstable at 0 K. PbTiO₃'s c/a is 1.086 in the main method and 1.167 in plain r²SCAN, against 1.064 at room temperature (2 and 10% more; doi:10.1107/S2052520616005114). Fe paired with an oxygen vacancy pins walls more than Nb does, as the hardening of PZT suggests (PMC5458888).", "doubts": ["Some of these results are doubtful; see the notes after them."], "frame": "The wall lies in the xy plane, with the domain A above it and B below, and a step moves it upwards, so that B grows. From the non-polar parent, A's cations are shifted against its anions towards +x, and B's towards −x, and at a 90° wall both towards +z as well. A row is a line of atoms along x.", "steps": [{"band": 1, "cations_in_the_rows_that_reverse": {"Pb": 8, "Ti": 2, "Zr": 2}, "barrier_upwards_and_downwards_eV": {"r²SCAN+rVV10": [0.101, 0.138], "r²SCAN": [0.113, 0.146], "PBEsol": [0.108, 0.135], "LDA": [0.165, 0.166], "HSE06": [0.201, 0.182]}}, {"band": 2, "cations_in_the_rows_that_reverse": {"Pb": 6, "Ti": 2, "Zr": 2}, "barrier_upwards_and_downwards_eV": {"r²SCAN+rVV10": [0.103, 0.162], "r²SCAN": [0.107, 0.171], "PBEsol": [0.11, 0.171], "LDA": [0.118, 0.199], "HSE06": [0.108, 0.211]}}, {"band": 3, "cations_in_the_rows_that_reverse": {"Pb": 6, "Ti": 2, "Zr": 2}, "barrier_upwards_and_downwards_eV": {"r²SCAN+rVV10": [0.187, 0.101], "r²SCAN": [0.198, 0.106], "PBEsol": [0.17, 0.101], "LDA": [0.248, 0.141], "HSE06": [0.281, 0.145]}}], "in_r²SCAN+rVV10": {"lattice_Å": {"a": 4.004, "c": 4.211}, "shift_between_the_domains_as_a_share_of_the_pure_host's": 0.943, "wall's_area_in_the_cell_Å2": 67.4, "pure_host's_wall_energy_mJ_per_m2": 222, "bonds_and_charges": {"about": "An ion's neighbours are the counter-ions within 1.27 times the mean of its three shortest bonds.", "in_a_single_domain": {"Pb": {"ions_by_number_of_neighbours": {"8": 34, "9": 1, "10": 1}, "shortest_mean_longest_bond_Å": [2.417, 2.705, 3.206], "least_and_most_Bader_charge": [1.38, 1.42]}, "O": {"least_and_most_Bader_charge": [-1.35, -1.18]}, "Ti": {"ions_by_number_of_neighbours": {"5": 8, "6": 10}, "shortest_mean_longest_bond_Å": [1.751, 1.975, 2.353], "least_and_most_Bader_charge": [2.3, 2.33]}, "Zr": {"ions_by_number_of_neighbours": {"6": 18}, "shortest_mean_longest_bond_Å": [1.949, 2.102, 2.421], "least_and_most_Bader_charge": [2.62, 2.65]}}, "within_2.9_Å_of_the_walls": {"Pb": {"ions_by_number_of_neighbours": {"8": 3, "9": 3, "10": 1, "12": 1}, "shortest_mean_longest_bond_Å": [2.378, 2.797, 3.259], "least_and_most_Bader_charge": [1.38, 1.42]}, "O": {"least_and_most_Bader_charge": [-1.35, -1.2]}, "Ti": {"ions_by_number_of_neighbours": {"5": 2, "6": 6}, "shortest_mean_longest_bond_Å": [1.784, 1.993, 2.308], "least_and_most_Bader_charge": [2.29, 2.33]}, "Zr": {"ions_by_number_of_neighbours": {"6": 8}, "shortest_mean_longest_bond_Å": [2.011, 2.106, 2.386], "least_and_most_Bader_charge": [2.64, 2.66]}}}}, "gap_on_the_k-mesh,_which_misses_Γ,_in_a_single_domain_and_with_the_walls_eV": {"r²SCAN+rVV10": [2.82, 3.02], "HSE06": [3.76, 3.94]}, "structure_in_r²SCAN+rVV10": {"about": "The atoms within 2.9 Å of the plane where the domains were joined, in Å.", "cell": [[8.423, 0.0, 0.0], [0.0, 8.008, 0.0], [0.079, 0.109, 36.192]], "atoms": ["Ti 1.839 6.059 -1.980", "O 0.009 5.961 -1.927", "O 2.132 -0.088 -2.126", "Zr 1.875 2.018 -2.006", "O -0.130 1.955 -2.142", "O 2.130 4.047 -2.056", "Zr 6.173 6.043 -2.015", "O 4.140 5.875 -1.997", "O 6.291 0.072 -2.037", "Ti 6.099 2.058 -1.906", "O 4.217 1.967 -2.079", "O 6.300 3.905 -2.268", "Pb -0.147 0.259 0.271", "O 2.002 5.884 -0.017", "Pb 0.037 4.296 0.156", "O 1.938 1.931 0.011", "Pb 4.307 0.318 0.157", "O 6.160 5.693 -0.007", "Pb 3.992 4.373 -0.060", "O 6.161 2.063 -0.073", "Ti 2.123 6.109 2.019", "O -0.115 5.964 1.894", "O 1.808 -0.046 1.999", "Zr 2.127 2.076 2.055", "O -0.237 1.999 1.930", "O 1.894 4.096 2.047", "Zr 6.281 6.045 2.024", "O 3.973 6.062 1.910", "O 6.186 0.065 1.714", "Ti 6.303 2.107 2.107", "O 4.130 1.886 1.952", "O 6.100 3.930 2.188"]}, "notes_on_the_results": {"doubts": ["As those two cells relaxed, 1 of their 72 rows moved by over a third of a reversal, so the walls aren't all flat."]}, "run_times": ["r²SCAN+rVV10 relaxation of the unit cell, with starts or steps proposed by the learned potential PET-MAD, and its Berry phases (5 atoms): 31 s on 8 vCPUs (AMD EPYC).", "r²SCAN+rVV10 relaxations and elastic bands of a clean wall in the DFT code, with starts or steps proposed by the learned potential PET-MAD (45 atoms): 1,004 s on 8 vCPUs (AMD EPYC).", "r²SCAN+rVV10 single points, with a search for lower electronic states (45 atoms): 272 s on 8 vCPUs (AMD EPYC).", "r²SCAN+rVV10 relaxations of the alloy's two single domains, in the DFT code, with starts or steps proposed by the learned potential PET-MAD (180 atoms): 1,411 s on 8 vCPUs (AMD EPYC).", "r²SCAN+rVV10 relaxations of the alloy with the wall at one place, in the DFT code, with starts or steps proposed by the learned potential PET-MAD, 5 runs (180 atoms): 657 to 1,046 s each on 16 vCPUs (AMD EPYC, Intel Xeon).", "r²SCAN+rVV10 elastic bands of one step of the wall, in the DFT code, with starts or steps proposed by the learned potential PET-MAD, 3 runs (180 atoms): 902 to 2,772 s each on 16 vCPUs (AMD EPYC).", "r²SCAN+rVV10 single points, with a search for lower electronic states (180 atoms): 4,558 s on 16 vCPUs (AMD EPYC 9755).", "r²SCAN single points, with a search for lower electronic states (180 atoms): 4,676 s on 16 vCPUs (AMD EPYC 9755).", "PBEsol single points, with a search for lower electronic states (180 atoms): 1,382 s on 16 vCPUs (AMD EPYC 9755).", "LDA single points, with a search for lower electronic states (180 atoms): 1,480 s on 16 vCPUs (AMD EPYC 9755).", "HSE06 single points, with a search for lower electronic states (180 atoms): 292 s on one H100."]}